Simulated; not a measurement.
{"formula": "BaIr2Cu", "space_group": "R3m", "property": "magnetic moments under pressure", "method": {"name": "r²SCAN, from cells of slightly less and more volume with the shape and atoms relaxed, at 0 K", "program": "dft", "known_error": "In our tests of r²SCAN on three strongly magnetic metals, the net moment's fall with pressure was within 12% of the measured one in two of them, but three times too small in YFe₂, and in 29 crystals whose d ln m/d ln V was 1 or more, another meta-GGA found no magnetic order in half, and typically differed by a factor of two in the rest."}, "notes": ["The values leave out spin–orbit coupling.", "The remaining notes are on the crystal's structure and ground state.", "The magnetic orders were compared without spin–orbit coupling, which is strong on Ir, and can change which is lowest.", "r²SCAN can give a metal moments that are too large, or that the real one lacks, and can choose the wrong order."], "caution": "The crystal's structure or ground state is in some doubt; see the notes after the results.", "values": {"log_moment_slope_with_log_volume": 1.67, "hydrostatic_bulk_modulus_GPa": 87.2}, "structure": {"cell": {"a": 4.368, "c": 16.655}, "sites": [["Ba", "3a", 0, 0, 0], ["Ir", "3a", 0, 0, 0.1844], ["Ir", "3a", 0, 0, 0.5105], ["Cu", "3a", 0, 0, 0.8178]], "relaxed_in": "r²SCAN", "starting_structure": "a calculated one from the Alexandria database"}, "ground_state": {"method": "r²SCAN", "program": "dft", "energy_above_hull_meV_per_atom": 44, "magnetic_order": "ferromagnetic", "kind_of_order_is_decided_in_this_method": false}, "notes_on_the_results": {"notes": ["With 2% less and more volume (steps of 0.02 in ln V), and the shape and atoms relaxed, in the same magnetic order, the pressure changes by +1.81 and −1.68 GPa, which is a bulk modulus of 87.2 GPa. Each 1% of volume changes a by 0.20% and c by 0.59%.", "The integral of the spin density's size, which is 0.32 μB per atom, changes by −3.37% when squeezed and by +3.30% when stretched, so d ln m/d ln V is 1.67. The net moment changes by −0.028 and +0.027 μB per formula unit.", "The remaining notes are on the crystal's structure and ground state.", "The magnetic order is undecided, since the lowest states are too close to rank with confidence."]}, "run_times": {"this_property": ["r²SCAN relaxation in a fixed cell, 5 runs (4 atoms, 2,560 k-points, spin-polarised): from 28 s (2 steps) to 39 s (4 steps) on 16 vCPUs (AMD EPYC), summing to 3.0 min."]}}